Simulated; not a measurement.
{"formula": "PuTiF7", "space_group": "P2_1", "property": "refractive index and optical absorption", "method": {"name": "r²SCAN by independent particles, moved to HSE06's gap, without excitons, local fields, phonons or spin–orbit coupling", "program": "dft", "known_error": "In our test on PbTe, whose gap spin–orbit coupling nearly closes, this method falsely made it a solar cell of 28% efficiency."}, "notes": ["Spin–orbit coupling, which is left out, splits a partly filled f shell, and may change the gap and this spectrum markedly.", "The onsets share the error of HSE06's gap. We have no test on such magnets, and in our tests on four magnetic dioxides of actinides HSE06 missed the measured gap by 0.3 eV on average.", "The remaining notes are on the crystal's structure and ground state.", "A partly filled 5f shell has several states in r²SCAN, and a calculation can end in one that is up to 0.1 eV per atom above the lowest, with another gap and another ranking of the magnetic orders.", "r²SCAN puts the filled 5f levels of plutonium too high and the empty ones too low, so the real gap may be much wider than r²SCAN's, as it was by 1.5 to 2 eV in our tests of three dioxides.", "The ground state's two gaps alone don't show whether spin–orbit coupling has inverted the bands.", "With spin–orbit coupling a gap in r²SCAN is usually too narrow, unless the bands are inverted, so it needn't be nearer the real one than the gap without.", "r²SCAN can choose the wrong magnetic order, or give one to a crystal that really has none."], "caution": "Some of these results are doubtful; see the notes after them.", "values": {"refractive_index_at_long_wavelengths": 1.72, "electronic_permittivity": 2.95, "refractive_index_at_589_nm": 1.98, "refractive_index_at_589_nm_by_polarisation": {"nearly perpendicular to the ab plane": 1.83, "along b": 2.03, "at 5° from a": 2.08}, "birefringence_at_long_wavelengths": 0.074, "birefringence_at_589_nm": 0.252, "abbe_number": null, "onset_of_direct_absorption_at_1_per_μm_eV": 2.25, "onset_above_band_gap_eV": 0.01, "onset_of_direct_absorption_at_10_per_μm_eV": 2.39, "direct_absorption_at_589_nm_per_μm": 0, "efficiency_of_an_ideal_solar_cell_0.5_μm_thick_by_direct_absorption_percent": 17.0}, "structure": {"cell": {"a": 6.058, "b": 5.57, "c": 8.24, "beta": 101.08}, "sites": [["Pu", "2a", 0.1747, 0, 0.1824], ["Ti", "2a", 0.2973, 0.0139, 0.7146], ["F", "2a", 0.0831, 0.6584, 0.0275], ["F", "2a", 0.0548, 0.809, 0.7139], ["F", "2a", 0.1099, 0.2822, 0.7147], ["F", "2a", 0.2471, 1.0062, 0.4859], ["F", "2a", 0.3551, 0.028, 0.9492], ["F", "2a", 0.463, 0.7296, 0.2877], ["F", "2a", 0.4928, 0.2605, 0.2667]], "relaxed_in": "r²SCAN", "starting_structure": "a guess, made by putting other elements into another crystal's structure, and relaxing or resizing it with learned potentials"}, "ground_state": {"method": "r²SCAN", "program": "dft", "energy_above_hull_meV_per_atom": 0, "magnetic_order": "ferromagnetic", "kind_of_order_is_decided_in_this_method": false}, "notes_on_the_results": {"notes": ["Spin–orbit coupling takes much of r²SCAN's gap, so this spectrum, which lacks it, may be far from the real one.", "Every transition is moved up by 1.77 eV, which makes the least direct gap 2.24 eV, as in HSE06. That is also its band gap.", "The transition across r²SCAN's least direct gap, at Γ, is forbidden or nearly so: its Kane energy 2|p|²/m is under 0.01 eV. No transition at that point up to 3.0 eV higher has a mean Kane energy of 1 eV.", "Some polarisation reaches 1 per μm at 2.24 eV, and at 2.32 eV all of them do, a spread of 0.08 eV. The first polarisation lies along b and the last perpendicular to the ab plane, 90° apart.", "Up to 9 eV, the mean ε₂, smoothed by 0.1 eV, has 5 peaks, of which the lowest in energy and the most prominent are 3.1 at 2.5 eV, 1.4 at 3.2 eV, 0.40 at 5.1 eV and 3.7 at 8.0 eV.", "The mean index doesn't rise from 656 nm to 486, where it is 1.87 and 1.76, so it has no Abbe number.", "Sunlight (AM1.5G) offers 9.9 mA/cm² above the band gap of 2.24 eV, of which a film 500 nm thick on a mirror, with no reflection at its front, absorbs 9.5. With only the radiative loss of a perfect absorber with that gap, a film's efficiency would be 17.0%. That is as uncertain as the absorption near the edge.", "The shift exceeds the gap that it corrects, so the strength of the absorption near the edge is uncertain. Where that absorption is strong, the index is uncertain too, even at long wavelengths. In a magnet one shift for all transitions is crude, and those within an ion's own shell, which colour many such crystals, are missing. With Pu, spin–orbit coupling could lower the edge by anything from almost nothing to about 1.2 eV, and no value from this spectrum is corrected for that. If p, d or f levels of Pu form a band edge, spin–orbit coupling mixes them, which can brighten a weak or forbidden transition, though not one that parity forbids, and can shrink the spread between polarisations. r²SCAN misplaces the f levels of Pu, so the transitions from or to them are unreliable.", "The remaining notes are on the crystal's structure and ground state.", "The ground state's moments on plutonium are the spins alone, without the orbital moments that spin–orbit coupling brings. The real moments on plutonium, and their order, may be quite different, or they may vanish.", "The magnetic order is undecided, since the lowest states are too close to rank with confidence."]}, "run_times": {"this_property": ["HSE06 single point with band energies, 2 runs (18 atoms, 30 k-points, bands at 6 k-points, spin-polarised): 5.3 to 16 min each on 16 vCPUs.", "PBEsol+U single point, 2 runs (18 atoms, 12 k-points, spin-polarised): 41 s to 1.9 min each on 4 vCPUs (Intel Xeon).", "PBEsol+U search for the lowest filling of the orbitals (18 atoms, 12 k-points, spin-polarised, light settings): 2.8 min on 4 vCPUs (Intel Xeon).", "r²SCAN single point with independent-particle optics, 2 runs (18 atoms, 144 k-points, spin-polarised): 6.3 min (1 k-point for the optics, 56 empty bands) and 15 min (92 empty bands, k·p interpolation between the k-points) on 16 vCPUs (Intel Xeon).", "Together these used 12 vCPU-hours."]}}